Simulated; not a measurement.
{"formula": "Zn2Mn2Nb2O9", "space_group": "P-3c1", "property": "band gap", "method": {"name": "HSE06, without phonons or spin–orbit coupling", "program": "dft", "known_error": "In our tests on 44 magnetic insulators of 3d metals, HSE06 missed the measured gap, mostly an edge of absorption, by 0.7 eV on average, and was usually too wide."}, "notes": ["HSE06's band edges were sought on its k-mesh, at points where the ground state's bands lie at or near their edges, and where its own levels pointed to a narrower gap. So a place that symmetry doesn't fix is usually taken from those bands, and is only rough.", "Excitations within a partly filled d shell can absorb light far below this gap.", "Coordinates of k are in the reciprocal axes of the conventional cell.", "The remaining notes are on the crystal's structure and ground state.", "r²SCAN+U can choose the wrong magnetic order, or give one to a crystal that really has none."], "values": {"band_gap_eV": 3.16, "gap_type": "indirect", "valence_top_at": "K", "conduction_bottom_at": "Γ", "least_direct_gap_eV": 3.45, "least_direct_gap_at": "near k = (0, 0, 0.06)", "sizes_of_the_largest_moments_within_atomic_spheres_μB": {"Mn": 4.2}}, "structure": {"cell": {"a": 5.235, "c": 14.379}, "sites": [["Zn", "4d", "1/3", "2/3", 0.2051], ["Mn", "4d", "1/3", "2/3", 0.4856], ["Nb", "4c", 0, 0, 0.1417], ["O", "6f", 0.2871, 0, 0.25], ["O", "12g", 0.0261, 0.3382, 0.5864]], "relaxed_in": "r²SCAN+U (U = 1.7 eV on Mn)", "starting_structure": "a calculated one from the Materials Project"}, "ground_state": {"method": "r²SCAN+U", "program": "dft", "energy_above_hull_meV_per_atom": 21, "band_gap_eV": 2.24, "magnetic_order": "antiferromagnetic"}, "run_times": {"this_property": ["HSE06 single point with band energies (30 atoms, 36 k-points, bands at 4 k-points, spin-polarised): 3.1 min on 16 vCPUs (Intel Xeon)."]}}